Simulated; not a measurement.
{"formula": "CuRh2S4", "space_group": "Fd-3m", "property": "sound speeds, the Debye temperature, and rough estimates of the thermal conductivity", "method": {"name": "Christoffel's equation for sound, starting from the crystal as relaxed in revPBE+D3", "program": "dft", "run_in": "revPBE+D3", "by_quantity": ["Debye temperature, longitudinal speed of sound, transverse speed of sound: revPBE+D3, from the elastic constants"], "in_general": "The elastic constants, from strained cells in the ground state's own method, give the speeds and the Debye temperature. Cahill's model gives the conductivity of a glass, and Slack's formula a rough one for the crystal, with no scattering calculated and the anharmonicity guessed from Poisson's ratio. In our test on 51 measured crystals, with r²SCAN's elastic constants, Slack's was typically off by a factor of 2.6, either way. The ground state's own program gives the stresses. Our own scripts fit the elastic constants to them, and apply the published formulas."}, "structure": {"origin_choice": 2, "cell": {"a": 9.696}, "sites": [["Cu", "8a", 0.125, 0.125, 0.125], ["Rh", "16d", 0.5, 0.5, 0.5], ["S", "32e", 0.2581, 0.2581, 0.2581]], "relaxed_in": "revPBE+D3", "starting_structure": "a measured one from the Crystallography Open Database"}, "values": {"longitudinal_sound_speed_of_a_polycrystal_in_km/s": 5.44, "shear_sound_speed_of_a_polycrystal_in_km/s": 2.37, "Debye_mean_of_the_sound_speeds_in_km/s": 2.68, "highest_sound_speed_in_any_direction_in_km/s": 5.58, "lowest_sound_speed_in_any_direction_in_km/s": 2.23, "acoustic_impedance_of_a_polycrystal_in_MRayl": 31.5, "Debye_temperature_from_the_elastic_constants_in_K": 314, "least_lattice_thermal_conductivity_at_300_K_by_Cahill's_model_in_W/(m_K)": 0.79, "lattice_thermal_conductivity_at_300_K_by_Slack's_formula_in_W/(m_K)": null}, "notes_on_the_results": {"notes": ["Sound, from the elastic constants by the DFT code's revPBE+D3: in a polycrystal 5.44 km/s lengthwise and 2.37 in shear, from a bulk modulus of 128 GPa, a shear modulus of 32.6 GPa and a density of 5.79 g/cm³. Its acoustic impedance is 31.5 MRayl.", "The three waves' speeds in km/s are 5.58, 2.23 and 2.23 along a. Over all directions they range from 2.23 to 5.58.", "Debye temperature: 314 K, from a mean speed of 2.68 km/s, which is over the single crystal's directions and weights the slowest waves most.", "Cahill's model gives 0.79 W/(m K) at 300 K for the conductivity that its lattice would have as a glass, which is roughly the least that it could have.", "In revPBE+D3 it is a metal, whose electrons carry and scatter heat, so Slack's estimate is left out."]}, "run_times": {"this_calculation": ["revPBE+D3 relaxation in a fixed cell for the elastic constants, 2 runs (14 atoms, 10×10×10 k-mesh): 71 s (6 steps) and 1.9 min (4 steps) on 16 vCPUs."]}}